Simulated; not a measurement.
{"formula": "C13H15BrF4N2", "space_group": "Cc", "property": "refractive index and optical absorption", "method": {"name": "r²SCAN+rVV10 by independent particles, moved to HSE06's gap, without excitons, local fields, phonons or spin–orbit coupling", "program": "dft", "known_error": "In our tests on three crystals of molecules or rare-gas atoms the refractive index was 6 to 9% too high, partly because their relaxed cells are denser than the measured ones."}, "notes": ["Local fields, which are strong in a molecule or a molecular ion, would lower the index most along its bonds, and can halve the birefringence.", "The onsets rest on HSE06's gap, which is too narrow in such crystals, and leave out excitons, which lower a real edge and so take back much of that error, or reverse it. In our two tests, that gap lay 0.3 and 0.4 eV above the measured edge of absorption.", "Coordinates of k are in the reciprocal axes of the conventional cell.", "The remaining notes are on the crystal's structure and ground state.", "In a crystal of molecules, the gap in r²SCAN+rVV10 was typically 35 to 45% narrower than by G₀W₀ in our tests."], "caution": "Some of these results are doubtful; see the notes after them.", "values": {"refractive_index_at_long_wavelengths": 1.7, "electronic_permittivity": 2.88, "refractive_index_at_589_nm": 1.73, "refractive_index_at_589_nm_by_polarisation": {"along b": 1.65, "at 33° from a": 1.74, "at 11° from c": 1.78}, "birefringence_at_long_wavelengths": 0.12, "birefringence_at_589_nm": 0.134, "abbe_number": 32, "onset_of_direct_absorption_at_1_per_μm_eV": 4.2, "onset_above_band_gap_eV": 0.07, "onset_of_direct_absorption_at_10_per_μm_eV": 5.14, "direct_absorption_at_589_nm_per_μm": 0, "efficiency_of_an_ideal_solar_cell_0.5_μm_thick_by_direct_absorption_percent": 0.0}, "structure": {"cell": {"a": 10.625, "b": 10.4, "c": 12.476, "beta": 111.87}, "sites": [["C", "4a", 0, 0.0195, 0], ["C", "4a", 0.0614, 0.2349, 0.9489], ["C", "4a", 0.16, 0.1932, 0.7967], ["C", "4a", 0.1673, 0.1805, 0.9098], ["C", "4a", 0.2405, 0.4687, 0.3072], ["C", "4a", 0.2474, 0.3917, 0.49], ["C", "4a", 0.2592, 0.1438, 0.7613], ["C", "4a", 0.281, 0.1182, 0.9866], ["C", "4a", 0.3542, 0.293, 0.4877], ["C", "4a", 0.3706, 0.0801, 0.8381], ["C", "4a", 0.3636, 0.3862, 0.3118], ["C", "4a", 0.3802, 0.0683, 0.9512], ["C", "4a", 0.3799, 0.4278, 0.9804], ["H", "4a", 0.0163, 0.3207, 0.8998], ["H", "4a", 0.0516, 0.0461, 0.0905], ["H", "4a", 0.0699, 0.021, 0.4637], ["H", "4a", 0.1051, 0.2592, 0.0404], ["H", "4a", 0.1477, 0.3467, 0.454], ["H", "4a", 0.1475, 0.4134, 0.2664], ["H", "4a", 0.2367, 0.4446, 0.7567], ["H", "4a", 0.2675, 0.4212, 0.5788], ["H", "4a", 0.3069, 0.2118, 0.4317], ["H", "4a", 0.3322, 0.294, 0.2683], ["H", "4a", 0.3835, 0.3902, 0.0633], ["H", "4a", 0.3869, 0.3478, 0.9263], ["H", "4a", 0.4175, 0.2616, 0.5744], ["H", "4a", 0.4299, 0.4384, 0.2779], ["H", "4a", 0.4487, 0.0429, 0.8103], ["N", "4a", 0.2497, 0.493, 0.9229], ["N", "4a", 0.4463, 0.3567, 0.4364], ["Br", "4a", 0.0616, 0.1572, 0.2776], ["F", "4a", 0.0548, 0.2556, 0.7191], ["F", "4a", 0.2449, 0.1588, 0.651], ["F", "4a", 0.297, 0.107, 0.0979], ["F", "4a", 0.4867, 0.0086, 0.0296]], "relaxed_in": "r²SCAN+rVV10", "starting_structure": "a measured one from the Crystallography Open Database"}, "ground_state": {"method": "r²SCAN+rVV10", "program": "dft", "energy_above_hull_meV_per_atom": 299, "magnetic_order": "none"}, "notes_on_the_results": {"notes": ["Every transition is moved up by 0.83 eV, which makes the least direct gap 4.13 eV, as in HSE06. That is also its band gap.", "The transition across r²SCAN+rVV10's least direct gap, at the zone-boundary point k = (0.5, 0.5, 0), is forbidden or nearly so: its Kane energy 2|p|²/m is under 0.01 eV. The first transition at that point whose mean Kane energy is 1 eV or more lies 1.17 eV higher.", "The polarisations' onsets lie close together: their spread, from where one reaches 1 per μm to where all do, is 0.03 eV.", "Up to 11 eV, the mean ε₂, smoothed by 0.1 eV, has peaks of 0.47 at 4.4 eV, 2.5 at 5.3 eV, 3.6 at 6.1 eV and 3.6 at 6.9 eV.", "Spin–orbit coupling, which is left out, narrows the band gap by 0.09 eV, and may move the onsets by as much.", "The remaining notes are on the crystal's structure and ground state.", "Its volume ends 5% smaller than in the measured structure from which it began. The calculation leaves out thermal and zero-point expansion."]}, "run_times": {"this_property": ["HSE06 single point with band energies (70 atoms, 9 k-points, bands at 5 k-points): 64 s on 16 vCPUs (Intel Xeon).", "r²SCAN+rVV10 single point with independent-particle optics (70 atoms, 30 k-points, 273 bands, k·p interpolation between the k-points): 54 s on 16 vCPUs (AMD EPYC).", "r²SCAN+rVV10 single point with independent-particle optics (70 atoms, 30 k-points, 1 k-point for the optics, 96 empty bands): 41 s on 16 vCPUs (AMD EPYC).", "Together these used 42 vCPU-minutes."]}}